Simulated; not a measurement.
{"material": "amorphous Mo₆₃Si₃₇", "nominal_atomic_percent": {"Mo": 63.0, "Si": 37.0}, "how_its_cells_were_made": "The learned potential PET-MAD-S 1.6 cooled 6 melts of about 100 atoms (starting temperature 2300 to 2600 K) at 26 to 29 K/ps, with its pressure corrected to DFT's, to 45% of their starting temperature, and then to 300 K in a few ps. VASP, in r²SCAN at one k-point, without spin, then relaxed each glass's atoms and volume at 0 K. So fast a quench leaves more disorder than a real glass has, and the composition may really crystallise or unmix.", "cell": "Number 6 of 6. One cell's values scatter about the glass's.", "atoms_in_the_cell": {"Mo": 63, "Si": 37}, "structure": {"method": "A learned potential's quench, relaxed in r²SCAN by VASP.", "cubic_cell_side_angstrom": 11.373, "positions_angstrom": {"Mo": [[4.17, 1.06, 8.19], [7.54, 6.26, 10.05], [7.81, 3.99, 5.86], [8.32, 1.66, 0.55], [10.17, 5.91, 9.39], [6.04, 9.67, 7.63], [4.98, 9.19, 0.77], [8.33, 3.06, 3.25], [5.49, 2.54, 2.04], [8.3, 1.98, 8.56], [1.17, 0.66, 2.34], [5.66, 3.09, 7.95], [3.29, 9.85, 7.39], [11.15, 6.55, 2.75], [2.63, 10.11, 4.5], [5.08, 8.63, 5.06], [11.27, 7.97, 8.26], [6.5, 6.37, 7.5], [8.35, 6.14, 3.56], [1.98, 7.79, 6.45], [7.84, 10.39, 1.16], [1.01, 5.05, 7.89], [7.75, 7.82, 1.26], [0.59, 10.19, 6.86], [1.15, 1.97, 7.82], [9.51, 8.53, 10.45], [10.68, 7.63, 5.36], [4.62, 7.55, 9.56], [2.1, 9.28, 10.3], [8.86, 10.37, 7.93], [10.82, 10.96, 0.54], [9.69, 5.75, 6.75], [1.21, 5.48, 5.27], [9.02, 8.8, 3.42], [7.98, 8.19, 5.82], [10.78, 2.47, 1.18], [1.21, 3.58, 3.53], [0.4, 0.71, 5.0], [9.21, 3.86, 10.66], [2.81, 3.19, 5.93], [0.68, 3.7, 10.21], [2.64, 3.03, 1.29], [7.28, 4.87, 1.28], [6.5, 0.43, 9.63], [3.8, 6.08, 4.87], [3.64, 0.53, 0.02], [1.66, 8.72, 1.66], [7.25, 10.56, 4.99], [11.0, 3.19, 5.99], [0.59, 6.79, 11.1], [2.62, 5.9, 2.35], [0.08, 9.63, 3.62], [5.54, 6.66, 2.65], [6.89, 8.99, 10.01], [8.72, 1.41, 5.5], [10.54, 1.37, 9.83], [2.92, 5.06, 10.63], [9.63, 0.1, 2.99], [6.62, 3.35, 10.64], [5.2, 11.05, 3.0], [3.65, 5.43, 7.67], [3.26, 1.34, 3.79], [5.72, 2.03, 4.96]], "Si": [[5.74, 6.83, 0.2], [7.28, 0.91, 3.02], [7.92, 4.44, 8.41], [10.48, 8.56, 1.33], [8.54, 7.81, 8.19], [2.94, 3.34, 8.69], [10.2, 4.88, 4.44], [9.53, 6.29, 0.43], [6.71, 0.75, 7.04], [4.45, 10.16, 9.73], [2.15, 7.14, 9.02], [3.16, 7.34, 0.26], [6.52, 8.92, 3.07], [4.27, 2.73, 10.62], [4.77, 11.11, 5.64], [8.79, 10.98, 10.33], [3.82, 8.37, 2.93], [1.69, 7.66, 4.01], [10.57, 2.28, 3.64], [5.99, 0.55, 0.7], [3.09, 10.59, 2.01], [2.08, 0.08, 9.22], [9.79, 10.26, 5.49], [11.14, 10.21, 9.46], [2.56, 0.62, 6.24], [10.38, 0.9, 7.26], [6.42, 6.41, 5.02], [0.72, 4.71, 1.16], [4.37, 7.64, 7.11], [9.73, 4.53, 1.94], [3.78, 3.84, 3.55], [4.62, 4.72, 1.11], [6.29, 4.38, 3.65], [5.29, 5.09, 9.54], [1.3, 1.37, 11.21], [5.22, 4.37, 5.93], [10.35, 3.54, 8.34]]}}, "density": {"method": "The volume that VASP's r²SCAN gave after the learned potential's quench.", "known_error": "Against 31 measured amorphous metals it was 3% high on average, and its root-mean-square error in a change was 9%.", "g_per_cm3": 8.0}, "resistivity": {"method": "Calculated by the Kubo–Greenwood formula, in r²SCAN without spin, by our plane-wave PAW DFT code, at 500 eV on a shifted 3×3×3 mesh. The formula's delta function is broadened to a half-width of 0.1 eV at 1/e of its height. The conductivity is averaged over the axes. The structure is VASP's relaxed one, with no thermal motion, so the temperature enters only by the Fermi function. Spin–orbit coupling, localisation beyond the cell, and a real sample's impurities, voids and surfaces are left out.", "known_error": "It narrowly missed our bar on 93 measured amorphous metals with under 40% of Mn, Fe and Co. It was about 10% low on average, and the root-mean-square error of the logarithm was 26% (32% among films), against 53% for one constant. By a split made afterwards, the 71 that are based on transition metals give 21% against 28%, with 83% of clearly different pairs in the right order, where our bar is 85%. All ten that measure over 300 µΩ cm came out at 0.4 to 0.7 of that. Only one of the 93 held nitrogen, and none was a boride or phosphide of an early transition metal.", "cautions": ["Some of these results are doubtful; see the notes after them."], "at_300_k_microohm_cm": 174.0, "at_other_broadenings_microohm_cm": {"0.05 eV": 185.0, "0.2 eV": 161.0, "0.4 eV": 153.0}, "notes_on_the_results": {"cautions": ["In this cell, the program found no broadening at which the conductivity is level at 300 K.", "Among the checked alloys that were calculated at 100 to 200 µΩ cm, one constant did as well as this method (22%), so a small difference from another such alloy may not be real."]}}, "density_of_states": {"method": "Our sums over the same levels, in r²SCAN without spin, by our plane-wave PAW DFT code, each broadened by exp(−x²/s²) with s = 0.15 eV, and counting both spins.", "known_error": "It wasn't checked against measurements. A measured Sommerfeld coefficient is larger than the bare one, by the electrons' coupling to vibrations and spins.", "at_the_fermi_level_per_ev_and_atom": 0.59}, "run_times": ["r²SCAN ground state and Kubo–Greenwood sums in our DFT code (100 atoms): 175 s on 16 vCPUs (AMD EPYC)."]}